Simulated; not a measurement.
{"formula": "YMgRu", "space_group": "P2_1/c", "property": "relaxed structure and formation energy", "method": {"name": "r²SCAN", "program": "dft", "known_error": "On alloys and other crystals with few anions or none in our tests, it missed measured formation enthalpies by 0.05 eV per atom and volumes by 1.5% on average. Its competing phases and elements may have used any of our builds. Put on one zero, their energies agreed within 0.13 meV per atom in nine of ten, but about one magnetic run in fifty ended in another state."}, "notes": ["A learned potential took the relaxation's first steps, and DFT finished it. No distortion of lower symmetry was looked for, except any that an order of spins or orbitals brings, so the crystal may be unstable against one.", "The hull is built from a list of measured and predicted phases of these elements, in the same method. Most of those were relaxed by a learned potential and then loosely by DFT, which in a few left the potential's cell as it was.", "In our tests the cohesive energies of 22 transition metals missed by 0.4 eV per atom on average, and a compound carries its elements' errors in proportion.", "The states at the Fermi level are averaged over about 0.1 eV.", "The formation energy is relative to hcp Y (ferromagnetic in r²SCAN, unlike the real metal; the moments lower that metal by about 40 meV per Y atom), hcp Mg and hcp Ru.", "Our list of phases has no other structure of this formula, so none was compared."], "values": {"formation_energy_eV_per_atom": -0.212, "energy_above_hull_meV_per_atom": 36, "cohesive_energy_eV_per_atom": 4.25, "band_gap_eV": 0.0, "states_at_fermi_level_per_eV_per_atom": 0.68, "unenhanced_sommerfeld_coefficient_mJ_per_K2_per_mol_of_atoms": 1.6, "density_g_per_cm3": 5.47, "volume_Å3_per_atom": 21.67, "magnetic_order": "none", "dimensions_of_bonding": 3, "is_polar": false, "nearest_neighbours_Å": {"Ru–Ru": 2.39, "Mg–Ru": 2.73, "Y–Ru": 2.95}, "neighbours": {"Y": "5 Ru at 2.95 to 3.08 Å, 6 Mg at 3.36 to 3.47 Å and 3 Y (2 at 3.53 and 1 at 3.59 Å)", "Mg": "3 Ru (1 at 2.73, 1 at 2.74 and 1 at 2.77 Å), 3 Mg (1 at 3.07 and 2 at 3.20 Å) and 6 Y at 3.36 to 3.47 Å [distorted anticuboctahedron]", "Ru": "1 Ru at 2.39 Å, 3 Mg (1 at 2.73, 1 at 2.74 and 1 at 2.77 Å) and 5 Y at 2.95 to 3.08 Å"}, "lowest_mixture_of_other_formulas": [{"formula": "Y2Mg2Ru", "space_group": "I4/mmm", "share_of_atoms": 0.641, "formation_energy_eV_per_atom": -0.246, "structure_is_by_analogy": true}, {"formula": "YRu2", "space_group": "P6_3/mmc", "share_of_atoms": 0.231, "formation_energy_eV_per_atom": -0.314, "structure_is_from": "the Materials Project"}, {"formula": "Mg3Ru2", "space_group": "P4_132", "share_of_atoms": 0.128, "formation_energy_eV_per_atom": -0.138, "structure_is_from": "the Materials Project"}], "energy_above_that_mixture_meV_per_atom": 36}, "structure": {"cell": {"a": 6.387, "b": 5.553, "c": 7.922, "beta": 112.21}, "sites": [["Y", "4e", 0.1584, 0.1022, 0.3685], ["Mg", "4e", 0.4182, 0.6015, 0.3052], ["Ru", "4e", 0.1656, 0.6145, 0.5185]], "relaxed_in": "r²SCAN", "before_relaxation": {"source": "a calculated one from the Alexandria database", "space_group": "P2_1/c", "cell": {"a": 6.392, "b": 5.576, "c": 7.948, "beta": 112.31}, "sites": [["Y", "4e", 0.1579, 0.1026, 0.3682], ["Mg", "4e", 0.4188, 0.5998, 0.3049], ["Ru", "4e", 0.1671, 0.6211, 0.5174]]}}, "notes_on_the_results": {"notes": ["No lower state came from starting with parallel or opposed spins."]}, "run_times": {"relaxation_and_ground_state": ["The learned potential PET-MAD, first guess at the structure, which DFT may not use (12 atoms): 18 s on 4 vCPUs (Intel Xeon).", "r²SCAN single point, 4 runs (12 atoms): from 14 s (36 k-points, spin-polarised) to 38 s (150 k-points, light settings) on 4 vCPUs (Intel Xeon), summing to 1.8 min.", "r²SCAN single point, 9 runs: from 15 s to 56 s (both of those: 12 atoms, 144 k-points, spin-polarised, light settings) on 16 vCPUs, summing to 4.6 min.", "r²SCAN relaxation (12 atoms, 150 k-points, 7 steps): 22 s on 16 vCPUs (Intel Xeon).", "r²SCAN single point with band energies (12 atoms, 180 k-points, bands at 226 k-points): 26 s on 16 vCPUs (Intel Xeon).", "Together these used 94 vCPU-minutes."]}}